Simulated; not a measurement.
{"material": "amorphous Zr₀.₆Al₀.₄O₁.₁N₀.₄₇ on GaN", "family": "amorphous insulators on GaN and silicon carbide", "design": {"channel": "GaN", "host": "Zr", "guest": "Al", "share": 0.4, "nitrogen": 0.3}, "what": "one cell of amorphous Zr₀.₆Al₀.₄O₁.₁N₀.₄₇", "formula": "Al17Zr26N21O46", "method": "Quenched from the melt with the learned potential PET-MAD, which also gave the vibrations, and relaxed with its cell in r²SCAN (our DFT code). The gap with vibrations is from one snapshot, so its difference from the gap at rest is noisy. A gap is at Γ. It passes over one filled level for every 20 anions, and up to as many empty ones that are spread over fewer than ten atoms. The optical permittivity is from r²SCAN in VASP.", "check_against_measurements": {"summary": "Barriers for holes were compared with 18 photoemission values from three groups, mostly of simple oxides on GaN. A change of insulator within one group's values was 0.63 eV off, against 1.03 eV for predicting no change, but among the metal oxides alone it was hardly better than predicting no change. Barriers for electrons failed the same check (1.6 eV off, no better than no change), and oxynitrides, the interface's own dipole and the other properties are unchecked.", "properties": {"barrier for holes": {"bar": "missed, with an error in a change of 0.63 eV, where 0.5 was allowed and predicting no change gives 1.03", "least_change_taken_as_resolved": "0.65 eV"}}, "failed": {"barrier for electrons": "an error in a change of 1.63 eV, against a bar of 0.50 and 1.60 for predicting no change"}}, "known_limit": "Against 12 measured cases on GaN and SiC, ten of this method's conduction edges were within about 0.8 eV, as often high as low. MgO's was about 3 eV too low, and that of an oxide of Al and Ti 1.5 eV too high. So a change in the barrier for electrons between insulators was no better than predicting none.", "caveats": ["By our own rule, a cell is partly crystallised if its cations' strongest Bragg peak is over half a perfect crystal's. Glassy ones have 0.15 to 0.4 of it, and some lie between.", "The hybrid's gaps of these glasses can miss those of real films by about 2 eV either way. Silica's is 9.9 eV against a measured 8.9 (Afanas'ev and Stesmans, 2000), and MgO's barriers on GaN are 2.3 eV for holes and 0.1 for electrons, against a measured 1.2 and 2.8 (Supardan and colleagues, 2019)."], "quench_ps": 13.8, "partly_crystallised": false, "density_g_cm3": 4.658, "optical_permittivity_zz": 4.79, "gap_ev": {"r2scan": 2.751, "hse06": 3.559, "dielectric_dependent_pbe0": 3.979, "dielectric_dependent_pbe0_with_vibrations": 3.818}, "cations": {"Al": {"anions_around": 4.353, "median_bond_angstrom": 1.84}, "Zr": {"anions_around": 6.385, "median_bond_angstrom": 2.18}}, "largest_force_left_ev_angstrom": 0.03, "structure_from_learned_potential": {"lattice_angstrom": [[11.143, 0.0, 0.0], [0.0, 11.143, 0.0], [0.0, 0.0, 11.143]], "sites_fractional": [["O", 0.1809, 0.8153, 0.2477], ["Zr", 0.1138, 0.1491, 0.237], ["O", 0.3956, 0.9856, 0.5733], ["N", 0.7415, 0.5291, 0.702], ["N", 0.3352, 0.3573, 0.4162], ["Zr", 0.022, 0.0083, 0.5803], ["Zr", 0.1226, 0.5244, 0.7755], ["Zr", 0.8609, 0.2202, 0.0838], ["Zr", 0.2998, 0.4667, 0.2614], ["O", 0.0359, 0.6904, 0.4265], ["Zr", 0.5835, 0.167, 0.8814], ["O", 0.916, 0.3862, 0.0422], ["N", 0.4569, 0.2927, 0.9421], ["O", 0.4773, 0.9758, 0.1228], ["O", 0.2641, 0.6517, 0.8322], ["O", 0.7822, 0.1504, 0.4647], ["Al", 0.0097, 0.2246, 0.8077], ["N", 0.7511, 0.591, 0.2137], ["Zr", 0.6368, 0.2164, 0.3375], ["O", 0.5895, 0.7166, 0.6971], ["Al", 0.0467, 0.5285, 0.4618], ["Al", 0.9013, 0.7626, 0.4626], ["Zr", 0.0724, 0.7164, 0.1369], ["O", 0.8187, 0.3411, 0.5936], ["N", 0.6478, 0.2172, 0.7057], ["N", 0.3859, 0.873, 0.7736], ["O", 0.4086, 0.0739, 0.9045], ["Al", 0.511, 0.9872, 0.4556], ["N", 0.4875, 0.5307, 0.8995], ["O", 0.4938, 0.261, 0.2314], ["Zr", 0.283, 0.2205, 0.9968], ["Al", 0.7954, 0.1806, 0.6269], ["O", 0.9628, 0.0524, 0.1547], ["O", 0.3565, 0.7919, 0.0439], ["O", 0.6022, 0.7774, 0.2655], ["Zr", 0.3012, 0.0603, 0.7449], ["N", 0.3688, 0.2288, 0.7009], ["Al", 0.3888, 0.214, 0.3467], ["N", 0.5048, 0.1631, 0.4622], ["O", 0.0714, 0.3402, 0.4853], ["Al", 0.2659, 0.006, 0.4778], ["O", 0.2143, 0.5832, 0.1277], ["O", 0.0078, 0.5361, 0.6147], ["O", 0.5605, 0.8415, 0.5071], ["Zr", 0.2291, 0.2992, 0.562], ["Zr", 0.8587, 0.0193, 0.312], ["Al", 0.776, 0.526, 0.3583], ["Al", 0.4667, 0.8093, 0.6361], ["N", 0.2367, 0.4276, 0.9215], ["O", 0.0036, 0.5534, 0.1769], ["O", 0.6419, 0.9937, 0.9076], ["Zr", 0.915, 0.2883, 0.4121], ["O", 0.9196, 0.9019, 0.8867], ["Al", 0.5027, 0.2405, 0.6076], ["Zr", 0.6467, 0.6152, 0.8477], ["N", 0.0055, 0.0879, 0.3971], ["O", 0.9677, 0.273, 0.2376], ["O", 0.7884, 0.6493, 0.4757], ["O", 0.3969, 0.8786, 0.3555], ["O", 0.9206, 0.4718, 0.3883], ["O", 0.8537, 0.8347, 0.3278], ["O", 0.7043, 0.4895, 0.9738], ["O", 0.6048, 0.7689, 0.95], ["Zr", 0.2201, 0.79, 0.7081], ["Al", 0.7614, 0.7558, 0.2225], ["O", 0.1951, 0.113, 0.5812], ["N", 0.2767, 0.0888, 0.3296], ["N", 0.2036, 0.0575, 0.0889], ["O", 0.1419, 0.9528, 0.7707], ["O", 0.6246, 0.0118, 0.3396], ["Zr", 0.7647, 0.866, 0.9667], ["O", 0.099, 0.8221, 0.9912], ["Al", 0.593, 0.9263, 0.214], ["Zr", 0.3099, 0.9371, 0.1892], ["N", 0.9966, 0.3876, 0.7983], ["O", 0.3839, 0.6318, 0.3431], ["Zr", 0.4674, 0.8946, 0.9364], ["O", 0.0584, 0.7129, 0.7511], ["O", 0.8895, 0.7538, 0.1045], ["O", 0.9418, 0.1488, 0.9391], ["Zr", 0.0966, 0.4388, 0.053], ["Zr", 0.3945, 0.5277, 0.5217], ["O", 0.8982, 0.8845, 0.5579], ["N", 0.1657, 0.1652, 0.8648], ["Al", 0.9848, 0.7471, 0.8865], ["N", 0.9399, 0.1365, 0.6847], ["Zr", 0.848, 0.5635, 0.064], ["O", 0.4303, 0.4974, 0.135], ["O", 0.1959, 0.5456, 0.4049], ["O", 0.7323, 0.909, 0.1404], ["O", 0.7216, 0.3727, 0.3665], ["O", 0.6875, 0.247, 0.0071], ["Zr", 0.0737, 0.0101, 0.9482], ["Al", 0.6705, 0.3869, 0.6598], ["Zr", 0.3852, 0.4017, 0.7909], ["Al", 0.5062, 0.7356, 0.3849], ["O", 0.7601, 0.1514, 0.221], ["Al", 0.8942, 0.4541, 0.6851], ["N", 0.2591, 0.4562, 0.6557], ["Zr", 0.2237, 0.7389, 0.4194], ["O", 0.8195, 0.6928, 0.8992], ["N", 0.3415, 0.7054, 0.5771], ["O", 0.5637, 0.6054, 0.4729], ["Zr", 0.5556, 0.4063, 0.0422], ["Al", 0.6728, 0.6363, 0.585], ["O", 0.0305, 0.602, 0.958], ["N", 0.2071, 0.3161, 0.1576], ["Zr", 0.3409, 0.6097, 0.9883], ["N", 0.1701, 0.8792, 0.5285], ["N", 0.5132, 0.4128, 0.6246]]}, "structure_after_r2scan": {"lattice_angstrom": [[11.257, 0.157, 0.136], [0.157, 11.069, 0.048], [0.136, 0.048, 11.05]], "sites_fractional": [["O", 0.1774, 0.821, 0.2537], ["Zr", 0.1248, 0.1542, 0.2398], ["O", 0.3986, 0.9847, 0.5731], ["N", 0.7398, 0.53, 0.693], ["N", 0.3355, 0.355, 0.4269], ["Zr", 0.0247, 0.0126, 0.5696], ["Zr", 0.1114, 0.5202, 0.7796], ["Zr", 0.8649, 0.2171, 0.0855], ["Zr", 0.3016, 0.4657, 0.2676], ["O", 0.0371, 0.6912, 0.4063], ["Zr", 0.588, 0.1683, 0.8859], ["O", 0.9201, 0.382, 0.0348], ["N", 0.4588, 0.2951, 0.9437], ["O", 0.4764, 0.9759, 0.1219], ["O", 0.2615, 0.643, 0.8414], ["O", 0.7849, 0.1479, 0.4667], ["Al", 0.0095, 0.216, 0.8066], ["N", 0.7464, 0.5881, 0.2017], ["Zr", 0.6413, 0.2186, 0.3407], ["O", 0.5898, 0.721, 0.6938], ["Al", 0.0461, 0.5272, 0.4584], ["Al", 0.9015, 0.7636, 0.4403], ["Zr", 0.0427, 0.7274, 0.1745], ["O", 0.8199, 0.3379, 0.5911], ["N", 0.6488, 0.2197, 0.7081], ["N", 0.3868, 0.8719, 0.7762], ["O", 0.4079, 0.0766, 0.9044], ["Al", 0.5229, 0.9969, 0.4662], ["N", 0.4816, 0.5352, 0.9048], ["O", 0.4984, 0.2673, 0.2402], ["Zr", 0.2824, 0.2226, 0.9931], ["Al", 0.7963, 0.1786, 0.6281], ["O", 0.973, 0.051, 0.1585], ["O", 0.3571, 0.7947, 0.0482], ["O", 0.6041, 0.7816, 0.2643], ["Zr", 0.2994, 0.06, 0.7506], ["N", 0.3623, 0.2326, 0.7045], ["Al", 0.3939, 0.2132, 0.3552], ["N", 0.5128, 0.1675, 0.4718], ["O", 0.0707, 0.3484, 0.4783], ["Al", 0.2702, 0.0024, 0.4819], ["O", 0.204, 0.5825, 0.14], ["O", 0.0024, 0.5485, 0.6111], ["O", 0.5607, 0.8432, 0.5026], ["Zr", 0.2238, 0.3044, 0.5708], ["Zr", 0.8731, 0.0157, 0.3231], ["Al", 0.7714, 0.5297, 0.3514], ["Al", 0.4652, 0.8119, 0.6347], ["N", 0.2269, 0.4149, 0.9271], ["O", 0.9904, 0.558, 0.178], ["O", 0.6375, 0.9897, 0.8942], ["Zr", 0.9155, 0.2927, 0.4086], ["O", 0.9263, 0.8991, 0.8903], ["Al", 0.5001, 0.2459, 0.6168], ["Zr", 0.6417, 0.6156, 0.8438], ["N", 0.0121, 0.1008, 0.3978], ["O", 0.9748, 0.2803, 0.2314], ["O", 0.7856, 0.663, 0.4653], ["O", 0.382, 0.8576, 0.3577], ["O", 0.9155, 0.4786, 0.3903], ["O", 0.8782, 0.8194, 0.2893], ["O", 0.7018, 0.4841, 0.9651], ["O", 0.6035, 0.7663, 0.9502], ["Zr", 0.2225, 0.7843, 0.7178], ["Al", 0.7567, 0.7541, 0.2042], ["O", 0.1925, 0.1118, 0.5859], ["N", 0.2864, 0.0879, 0.3346], ["N", 0.2077, 0.0575, 0.0936], ["O", 0.1541, 0.9435, 0.7939], ["O", 0.618, 0.0159, 0.3352], ["Zr", 0.7644, 0.8627, 0.9514], ["O", 0.0911, 0.8097, 0.0158], ["Al", 0.5951, 0.9312, 0.2085], ["Zr", 0.3111, 0.933, 0.1931], ["N", 0.9979, 0.3776, 0.7778], ["O", 0.3891, 0.6226, 0.3465], ["Zr", 0.4695, 0.8961, 0.9354], ["O", 0.0613, 0.715, 0.7597], ["O", 0.878, 0.7461, 0.0781], ["O", 0.941, 0.1425, 0.9393], ["Zr", 0.0952, 0.4392, 0.0712], ["Zr", 0.3982, 0.5271, 0.5255], ["O", 0.8931, 0.9088, 0.5004], ["N", 0.1629, 0.1601, 0.8688], ["Al", 0.9875, 0.7421, 0.9018], ["N", 0.9383, 0.1268, 0.6856], ["Zr", 0.8449, 0.5566, 0.0472], ["O", 0.426, 0.5028, 0.1381], ["O", 0.1983, 0.5483, 0.4103], ["O", 0.7285, 0.9085, 0.1268], ["O", 0.725, 0.3745, 0.3651], ["O", 0.6896, 0.2416, 0.0129], ["Zr", 0.0751, 0.0043, 0.9613], ["Al", 0.6706, 0.3877, 0.6585], ["Zr", 0.3797, 0.4111, 0.7981], ["Al", 0.5054, 0.7348, 0.3829], ["O", 0.7743, 0.1487, 0.2327], ["Al", 0.8934, 0.4549, 0.6741], ["N", 0.257, 0.4621, 0.6593], ["Zr", 0.2298, 0.7395, 0.4191], ["O", 0.8153, 0.6899, 0.8812], ["N", 0.3468, 0.7052, 0.58], ["O", 0.5692, 0.604, 0.4694], ["Zr", 0.5524, 0.4108, 0.0423], ["Al", 0.6738, 0.6415, 0.5794], ["O", 0.0219, 0.5844, 0.949], ["N", 0.2128, 0.315, 0.1664], ["Zr", 0.3328, 0.6186, 0.0022], ["N", 0.1704, 0.8784, 0.5357], ["N", 0.513, 0.4163, 0.632]]}, "run_times": ["r²SCAN and HSE06 on the channel's crystal in our DFT code (4 atoms): 11 s on 16 vCPUs (Intel Xeon).", "melt, quench and vibrations of the glass with PET-MAD, 6 runs (110 atoms): 2,442 to 2,514 s each on 4 vCPUs (AMD EPYC).", "r²SCAN relaxation of the glass in our DFT code, 6 runs (110 atoms): 165 to 437 s each on 16 vCPUs (AMD EPYC).", "levels of the glass in our DFT code, once with HSE06 and twice with dielectric-dependent PBE0, 6 runs (110 atoms): 210 to 384 s each on 16 vCPUs (AMD EPYC, Intel Xeon).", "melt and quench of the insulator on the channel with PET-MAD, 10 runs (291 atoms): 692 to 2,044 s each on 16 vCPUs (AMD EPYC, Intel Xeon).", "r²SCAN relaxation of the stack in our DFT code, 10 runs (381 atoms): 351 to 694 s each on 16 vCPUs (AMD EPYC, Intel Xeon)."]}